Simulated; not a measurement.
{"material": "amorphous SiO₂/largely crystalline HfO₂ with an oxide layer of 75% P and 25% In", "family": "dipole layers between amorphous silica and largely crystalline hafnia", "design": {"dopant": "P", "codopant": "In", "share": 25}, "added_cations_1e14_per_cm2": {"In": 1.81, "P": 5.44}, "method": "Learned potentials made this structure. NEP89 quenched the two films, and PET-MAD relaxed them, and then, with every mass set to 25 u, melted the middle of the stack at 5000 K, held it at 3200 K for 4.5 ps, cooled it to 1400 K in 9 ps and then to 100 K, and relaxed it. r²SCAN at 500 eV (PAW, Γ point, dipole correction) then relaxed it for up to 12 steps, towards 0.12 eV/Å. Atoms tagged 0 stayed where the potentials put them, and those tagged 2 moved as one body. The undoped stacks' and crystalline oxides' values were calculated beforehand in the DFT code, with the same PAW files. A threshold shift is the vacuum step of a blank, which is the same stack with a layer of HfO₂, less this stack's. In trials with P alone, no chain of bonds joined the silica to the hafnia in 3 of 16 cells. The shift of such a cell is that of two separate faces with the oxide between them, and not of a bonded gate stack.", "check_against_measurements": "This method missed its check: for six elements, differences between mean shifts were 0.32 V off, where 0.25 was allowed and predicting no change gives 0.44. That supports a large change's direction, and not its size. The other quantities are unchecked. No measured shift was compared for In. No measured shift was compared for P.", "limits": "There is no silicon channel, gate metal or fixed charge, and the layer was put at the interface by hand. The potentials have no explicit long-range electrostatics. PET-MAD's energies favour large dipoles more than r²SCAN's do, so it probably exaggerates differences between layers. The slab's free faces can set its gap. The melt's height is fixed by an assumed volume for each oxide, which the added thickness mostly repeats.", "note": "This is one small glass. Its step scatters from glass to glass by 0.6 to 1.2 V, depending on the layer, so only the mean of many is a prediction. A state's shares are as the DFT code divides it among the atoms, and another division would give other shares.", "zero_of_the_shifts": "The blank only adds HfO₂ to HfO₂, which should shift nothing, yet its vacuum step lies 0.26 ± 0.05 V from that of the stack with no layer, for an unknown cause. So the zero of these shifts is unsure by about that much, and those from the blank were mostly more negative than the measured ones.", "threshold_shift_of_all_cells_V": {"mean": -0.354, "standard_error": 0.098, "cells": 124, "mean_from_the_stack_with_no_layer": -0.081}, "r2SCAN": {"vacuum_step_hafnia_less_silica_eV": -1.399, "slab_gap_eV": 3.963, "highest_filled_state_shares": {"Si": 0.0, "O": 0.96, "Hf": 0.01, "In": 0.01, "P": 0.02}, "lowest_empty_state_shares": {"Si": 0.01, "O": 0.5, "Hf": 0.03, "In": 0.38, "P": 0.08}, "threshold_shift_V": -0.396, "largest_force_left_eV_per_angstrom": 0.11, "dopants": {"In": {"effective_coordination_number": 5.72, "oxygen_bond_angstrom": 2.183, "share_of_its_oxygens_on_Si": 0.08, "share_of_its_oxygens_on_Hf": 0.42}, "P": {"effective_coordination_number": 3.89, "oxygen_bond_angstrom": 1.539, "share_of_its_oxygens_on_Si": 0.05, "share_of_its_oxygens_on_Hf": 0.59}}, "Si_O_Si_bridges": 47, "oxygens_on_one_Si": 2, "O_O_bonds": 0}, "structure_from_the_learned_potentials": {"cell_angstrom": [10.5, 10.5, 30.0], "elements": "Si O O Si O O Si O O O O O O O O O O O Si Si O Si O O O O Si Si O O Si O O Si Si O Si O Si Si O O O O Si Si O O O O O O O Si Si O O O Si Si Si O O Si O O O Si O O O Si O O O O Hf O O O O Hf O O O O Hf O O O O O O Hf O Hf O O Hf O O O O Hf Hf Hf Hf Hf O Hf Hf Hf Hf O Hf Hf Hf O Hf O O O O Hf O Hf O O O O O O O O O O Hf O O Hf O Hf O O O In P In O O O O O O O O O O O O O P P O P O P P O O", "tags": "00100110100011011001000010011011101100100111100001101101110010010111010111121121111211222212122221221222112121112122112211122111221212221122211211111111111111111111111111", "positions_angstrom": [[9.808, 4.388, 6.102], [6.827, 3.411, 7.895], [9.71, 6.497, 12.081], [0.954, 9.727, 6.549], [6.502, 7.398, 5.553], [4.889, 6.706, 9.972], [3.007, 4.504, 9.256], [2.878, 5.903, 8.457], [8.696, 7.504, 9.878], [0.759, 0.532, 5.563], [5.803, 4.938, 6.105], [9.678, 7.114, 7.557], [9.743, 5.628, 14.479], [4.112, 1.249, 11.679], [9.866, 4.404, 7.716], [3.053, 8.368, 9.31], [9.402, 1.554, 11.998], [4.779, 7.23, 7.39], [6.358, 0.833, 6.537], [8.426, 0.447, 11.342], [8.28, 4.0, 5.707], [10.03, 7.358, 5.994], [0.396, 3.266, 5.609], [7.738, 0.859, 7.436], [6.46, 4.479, 10.288], [0.888, 8.255, 5.868], [6.811, 3.658, 6.299], [10.073, 6.953, 10.595], [2.343, 9.92, 11.335], [4.859, 0.7, 7.253], [0.115, 4.239, 9.112], [3.108, 7.339, 11.752], [5.917, 3.013, 12.344], [3.263, 0.778, 7.687], [5.844, 3.466, 9.163], [3.258, 4.841, 10.84], [3.914, 7.117, 8.733], [10.159, 9.804, 7.571], [5.64, 1.713, 11.411], [6.037, 6.415, 6.748], [4.265, 3.652, 8.714], [10.41, 3.906, 12.55], [5.825, 2.01, 9.834], [1.644, 3.719, 8.98], [4.144, 6.141, 11.321], [0.844, 1.93, 6.414], [7.196, 6.24, 7.907], [6.655, 10.052, 5.556], [10.175, 5.834, 5.427], [1.489, 1.938, 11.35], [0.153, 5.68, 9.814], [2.39, 1.992, 6.977], [0.738, 8.065, 10.63], [2.719, 0.936, 10.888], [7.415, 8.677, 5.95], [8.571, 9.747, 12.528], [9.919, 3.171, 10.097], [3.046, 0.961, 9.294], [9.21, 0.554, 8.083], [8.287, 7.394, 8.325], [0.004, 2.639, 11.523], [6.299, 2.237, 5.692], [8.869, 8.301, 5.306], [2.314, 8.41, 10.778], [10.222, 1.77, 7.613], [7.854, 4.776, 12.64], [6.836, 0.642, 11.606], [6.428, 4.504, 11.936], [7.6, 8.695, 7.592], [8.89, 0.305, 9.746], [2.43, 9.941, 7.217], [9.417, 5.165, 12.967], [8.12, 0.25, 19.017], [7.733, 8.322, 19.922], [6.362, 1.549, 16.683], [6.305, 8.893, 24.683], [5.82, 3.214, 17.866], [9.346, 8.65, 17.43], [2.807, 8.896, 24.685], [9.787, 2.467, 20.456], [1.469, 0.907, 16.571], [6.351, 9.512, 19.098], [4.61, 4.888, 18.966], [4.552, 6.49, 22.68], [1.372, 5.176, 18.851], [4.154, 2.381, 18.65], [4.55, 2.492, 24.257], [9.803, 6.454, 24.642], [1.053, 9.215, 22.872], [2.803, 3.641, 24.694], [9.63, 5.684, 17.06], [6.301, 1.2, 24.628], [4.964, 8.015, 19.459], [2.804, 10.33, 23.151], [1.046, 1.245, 22.672], [6.305, 10.331, 23.155], [4.549, 1.24, 22.671], [7.714, 8.195, 14.37], [9.805, 10.334, 23.158], [9.805, 8.898, 24.689], [9.789, 5.268, 21.103], [4.554, 9.213, 22.866], [8.054, 1.244, 22.675], [4.555, 7.746, 24.261], [0.908, 1.316, 20.53], [8.091, 1.517, 20.558], [1.051, 2.492, 24.262], [2.822, 3.87, 19.243], [6.298, 3.641, 24.684], [1.026, 6.2, 20.485], [8.232, 6.491, 20.589], [9.171, 7.576, 15.828], [8.056, 7.747, 24.262], [6.352, 5.684, 21.059], [6.302, 5.081, 23.161], [2.802, 5.082, 23.167], [4.552, 6.319, 20.428], [2.687, 2.484, 20.721], [1.054, 7.749, 24.267], [9.802, 1.202, 24.632], [7.908, 5.594, 18.868], [6.226, 0.126, 20.942], [2.927, 10.479, 20.994], [9.804, 5.084, 23.168], [8.057, 6.493, 22.68], [2.908, 9.189, 19.352], [9.741, 10.499, 21.073], [6.464, 2.5, 19.74], [8.054, 3.967, 22.874], [8.058, 9.215, 22.869], [2.871, 5.12, 21.005], [2.804, 6.454, 24.638], [10.124, 7.572, 20.1], [2.799, 1.199, 24.622], [1.053, 3.968, 22.88], [6.307, 6.451, 24.632], [9.614, 9.3, 19.232], [2.436, 8.682, 17.41], [4.549, 3.964, 22.869], [8.052, 2.495, 24.262], [9.801, 3.644, 24.694], [4.491, 1.358, 20.424], [0.153, 3.108, 16.366], [1.05, 6.495, 22.684], [7.514, 4.083, 17.047], [0.867, 5.133, 15.834], [8.388, 9.526, 14.067], [3.084, 0.072, 15.549], [2.805, 6.375, 16.381], [1.179, 2.341, 18.617], [7.503, 0.187, 14.802], [0.738, 7.412, 15.854], [7.477, 6.582, 16.564], [2.521, 3.246, 16.924], [2.737, 8.637, 15.001], [6.631, 9.597, 17.036], [2.533, 4.331, 14.714], [9.727, 9.444, 14.761], [1.025, 10.141, 19.26], [4.722, 3.816, 16.113], [5.304, 5.638, 12.336], [3.396, 3.384, 15.521], [1.2, 2.304, 17.084], [3.413, 2.01, 14.879], [6.369, 0.181, 15.989], [5.096, 10.369, 15.234], [2.23, 7.751, 16.169], [8.127, 5.447, 17.36], [2.604, 7.546, 20.362], [4.493, 10.445, 18.936]]}, "structure_after_r2SCAN": {"cell_angstrom": [10.5, 10.5, 30.0], "elements": "Si O O Si O O Si O O O O O O O O O O O Si Si O Si O O O O Si Si O O Si O O Si Si O Si O Si Si O O O O Si Si O O O O O O O Si Si O O O Si Si Si O O Si O O O Si O O O Si O O O O Hf O O O O Hf O O O O Hf O O O O O O Hf O Hf O O Hf O O O O Hf Hf Hf Hf Hf O Hf Hf Hf Hf O Hf Hf Hf O Hf O O O O Hf O Hf O O O O O O O O O O Hf O O Hf O Hf O O O In P In O O O O O O O O O O O O O P P O P O P P O O", "tags": "00100110100011011001000010011011101100100111100001101101110010010111010111121121111211222212122221221222112121112122112211122111221212221122211211111111111111111111111111", "positions_angstrom": [[9.808, 4.388, 6.102], [6.827, 3.411, 7.895], [9.721, 6.386, 12.084], [0.954, 9.727, 6.549], [6.502, 7.398, 5.553], [4.896, 6.681, 9.957], [3.004, 4.5, 9.251], [2.878, 5.903, 8.457], [8.702, 7.464, 9.88], [0.759, 0.532, 5.563], [5.803, 4.938, 6.105], [9.678, 7.114, 7.557], [9.835, 5.283, 14.367], [4.17, 1.116, 11.634], [9.866, 4.404, 7.716], [3.048, 8.356, 9.316], [9.484, 1.368, 11.953], [4.779, 7.23, 7.39], [6.358, 0.833, 6.537], [8.45, 0.339, 11.267], [8.28, 4.0, 5.707], [10.03, 7.358, 5.994], [0.396, 3.266, 5.609], [7.738, 0.859, 7.436], [6.453, 4.44, 10.274], [0.888, 8.255, 5.868], [6.811, 3.658, 6.299], [10.065, 6.885, 10.601], [2.348, 9.852, 11.36], [4.859, 0.7, 7.253], [0.108, 4.17, 9.103], [3.128, 7.288, 11.734], [5.873, 2.964, 12.317], [3.263, 0.778, 7.687], [5.837, 3.435, 9.154], [3.274, 4.813, 10.832], [3.914, 7.117, 8.733], [10.159, 9.804, 7.571], [5.668, 1.653, 11.386], [6.037, 6.415, 6.748], [4.265, 3.652, 8.714], [10.466, 3.763, 12.405], [5.836, 1.971, 9.811], [1.65, 3.701, 8.969], [4.17, 6.104, 11.313], [0.844, 1.93, 6.414], [7.196, 6.24, 7.907], [6.655, 10.052, 5.556], [10.175, 5.834, 5.427], [1.54, 1.847, 11.29], [0.113, 5.591, 9.836], [2.39, 1.992, 6.977], [0.744, 7.982, 10.635], [2.763, 0.845, 10.874], [7.415, 8.677, 5.95], [8.586, 9.468, 12.202], [9.931, 3.022, 10.019], [3.067, 0.911, 9.287], [9.21, 0.554, 8.083], [8.287, 7.394, 8.325], [0.041, 2.478, 11.433], [6.299, 2.237, 5.692], [8.869, 8.301, 5.306], [2.312, 8.346, 10.785], [10.222, 1.77, 7.613], [7.891, 4.624, 12.551], [6.896, 0.625, 11.602], [6.423, 4.441, 11.915], [7.6, 8.695, 7.592], [8.884, 0.251, 9.688], [2.43, 9.941, 7.217], [9.462, 4.965, 12.842], [8.12, -0.462, 18.506], [7.73, 7.558, 19.416], [6.368, 0.995, 16.321], [6.317, 8.148, 24.085], [5.93, 2.764, 17.438], [9.171, 8.083, 16.971], [2.819, 8.151, 24.087], [9.839, 1.738, 19.902], [1.328, 0.362, 15.861], [6.394, 8.804, 18.555], [4.596, 4.24, 18.402], [4.563, 5.745, 22.083], [1.462, 4.512, 18.11], [4.292, 1.752, 18.149], [4.562, 1.748, 23.659], [9.815, 5.709, 24.044], [1.065, 8.47, 22.274], [2.815, 2.896, 24.096], [9.559, 5.137, 16.898], [6.313, 0.455, 24.03], [4.95, 7.341, 18.948], [2.816, 9.585, 22.554], [1.058, 0.5, 22.074], [6.317, 9.586, 22.557], [4.561, 0.495, 22.073], [7.701, 7.763, 13.914], [9.817, 9.589, 22.56], [9.817, 8.153, 24.092], [9.786, 4.508, 20.47], [4.566, 8.468, 22.268], [8.066, 0.499, 22.078], [4.567, 7.002, 23.664], [0.947, 0.568, 19.946], [8.124, 0.832, 20.003], [1.063, 1.747, 23.664], [2.867, 3.105, 18.664], [6.31, 2.896, 24.087], [1.019, 5.457, 19.852], [8.189, 5.686, 19.954], [9.172, 7.066, 15.35], [8.068, 7.002, 23.664], [6.328, 4.933, 20.497], [6.314, 4.336, 22.563], [2.814, 4.337, 22.569], [4.53, 5.63, 19.866], [2.715, 1.748, 20.149], [1.066, 7.004, 23.669], [9.813, 0.457, 24.034], [7.473, 4.816, 18.244], [6.262, -0.576, 20.382], [2.954, 9.757, 20.416], [9.815, 4.339, 22.57], [8.069, 5.748, 22.082], [2.989, 8.504, 18.791], [9.767, 9.781, 20.507], [6.546, 1.9, 19.268], [8.066, 3.222, 22.277], [8.07, 8.47, 22.271], [2.842, 4.385, 20.394], [2.816, 5.708, 24.04], [10.112, 6.782, 19.469], [2.811, 0.454, 24.025], [1.065, 3.223, 22.282], [6.319, 5.706, 24.034], [9.626, 8.581, 18.757], [2.708, 8.43, 16.748], [4.561, 3.219, 22.272], [8.064, 1.75, 23.664], [9.813, 2.898, 24.096], [4.557, 0.665, 19.872], [0.173, 2.664, 15.961], [1.061, 5.75, 22.086], [7.603, 3.428, 16.322], [0.988, 4.73, 15.885], [8.399, 9.094, 13.706], [3.065, -0.413, 14.961], [2.965, 6.052, 15.914], [1.195, 1.592, 18.07], [7.543, -0.267, 14.455], [0.778, 6.984, 15.733], [7.484, 5.948, 15.949], [2.58, 2.509, 16.48], [2.556, 8.18, 14.364], [6.554, 9.002, 16.51], [2.5, 3.906, 14.479], [9.748, 8.934, 14.365], [1.05, 9.375, 18.709], [4.738, 3.255, 15.694], [5.333, 5.6, 12.324], [3.404, 2.868, 15.089], [1.162, 1.699, 16.534], [3.402, 1.559, 14.321], [6.341, -0.319, 15.562], [5.1, 9.941, 14.728], [2.293, 7.367, 15.654], [8.062, 4.81, 16.788], [2.575, 6.809, 19.707], [4.563, 9.784, 18.409]]}, "run_times": ["melt and quench of 2 cells with the learned potential PET-MAD, 64 runs (170 atoms): 2,141 to 4,055 s each on 4 vCPUs (AMD EPYC, Intel Xeon).", "r²SCAN relaxation, 128 runs (170 atoms): 120 to 1,456 s each on 16 vCPUs (AMD EPYC, Intel Xeon).", "HSE06 single point, 4 runs (170 atoms): 403 to 1,291 s each on 16 vCPUs (AMD EPYC, Intel Xeon)."]}